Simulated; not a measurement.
{"material": "amorphous C₇₁H₂₃Si₆ at 2.250 g/cm³", "family": "covalent amorphous films", "design": {"base": "C", "second": "H", "second_percent": 23, "third": "Si", "third_percent": 6, "fourth": null, "fourth_percent": 0, "packing": 80}, "nominal_atomic_percent": {"C": 71.0, "H": 23.0, "Si": 6.0}, "method": "One cell of this glass, which learned potentials quenched from the melt and DFT then relaxed. One cell's values scatter about the glass's. Springs hindered gas molecules from forming while it was hot, and where there is Si they also hinder any O from bonding to C or H. The density is an input. So fast a quench leaves far more dangling bonds than a real film has, and the composition may really crystallise or unmix. VASP then calculated the cells in r²SCAN+rVV10 at one k-point, without spin. A cell counts as relaxed if no force is over 0.15 eV/Å. A learned potential proposes how the ions follow a strain or a field, and directions in which it slides are pinned. That can leave one cell's modulus a fifth too high. The moduli are Voigt's averages, an upper bound. Neighbours are counted within 0.4 Å of the sum of their covalent radii but not across four-membered rings, and their means are over the atoms other than hydrogen. The mean bond length averages each kind of bond's median, and leaves out bonds to hydrogen. The formation energy is from the elements' crystals and molecules, whose runs had their own cutoff and k-meshes, with no correction. The electrons' responses are plain r²SCAN's. The spectrum is of independent electrons on a finer mesh, with the empty bands raised by HSE06's shift. The index is at 633 nm, from ε∞ in a finite field, with that spectrum's dispersion. A defect's absorption can pull a cell's index below √ε∞.", "check_against_measurements": {"summary": "Against measurements on deposited films, at their measured densities, this method's mean error, and its root-mean-square error in a change, were: Young's modulus 15% high and 31% (9 cases, and 4 with no value); index 31% high and 76% (10 cases, and 7 with no value); dielectric constant κ 4% low and 23% (13 cases, and 1 with no value). Over amorphous materials of all sorts, they were 1% high and 2% for 50 bond lengths, and 1% high and 13% for 53 coordination numbers. The index did no better than predicting no change. No formation energy or thermal conductivity was compared.", "properties": {"Young's modulus": {"bar": "missed, with an error in a change of 31%, against a bar of 22% and 143% for predicting no change", "least_change_taken_as_resolved": "37%"}, "dielectric constant κ": {"bar": "missed, with an error in a change of 23%, against a bar of 15% and 40% for predicting no change", "least_change_taken_as_resolved": "27%"}, "mean bond length": {"bar": "missed, with an error in a change of 2.7% among films, against a bar of 2% and 22% for predicting no change", "least_change_taken_as_resolved": "4%"}, "mean coordination number": {"bar": "missed, with an error in a change of 13% (15% among films), against a bar of 10% and 69% for predicting no change", "least_change_taken_as_resolved": "17%"}}, "failed": {"refractive index": "an error in a change of 76%, against a bar of 3.5% and 18% for predicting no change"}}, "atoms_in_the_cell": {"C": 86, "H": 28, "Si": 7}, "density_g_per_cm3": 2.25, "youngs_modulus_gpa": 218.161, "mean_coordination": 3.376, "mean_bond_length_angstrom": 1.557, "formation_energy_ev_per_atom": 0.37, "pressure_gpa": 2.807, "bulk_modulus_gpa": 139.886, "shear_modulus_gpa": 87.963, "hse06_gap_between_levels_at_gamma_ev": 0.204, "failures": ["It gave no response to a field. The electrons didn't reach self-consistency."], "structure_from_the_learned_potential": {"cubic_cell_side_angstrom": 9.755, "positions_angstrom": {"C": [[7.563, 7.306, 8.382], [3.721, 3.868, 4.976], [2.565, 2.985, 0.675], [8.404, 4.761, 2.971], [8.237, 9.681, 2.863], [8.867, 3.726, 5.914], [0.333, 3.948, 7.893], [3.291, 8.834, 4.169], [5.667, 6.719, 2.282], [7.977, 4.904, 6.465], [7.151, 1.765, 9.509], [8.567, 7.117, 2.417], [2.843, 9.708, 0.619], [6.313, 6.631, 3.471], [0.236, 2.892, 1.251], [1.585, 1.407, 6.328], [7.053, 4.424, 7.342], [4.764, 7.675, 8.797], [1.352, 2.113, 0.59], [9.06, 6.386, 1.335], [8.929, 8.078, 4.476], [7.895, 0.817, 1.8], [7.908, 6.174, 3.468], [4.323, 7.879, 3.797], [3.803, 0.265, 9.199], [4.167, 2.148, 7.574], [5.371, 9.673, 7.421], [2.507, 8.749, 5.393], [9.483, 4.054, 0.682], [0.028, 4.214, 3.567], [4.938, 3.155, 4.755], [4.582, 9.13, 8.516], [1.626, 7.525, 7.248], [1.853, 9.665, 6.207], [4.707, 3.386, 2.312], [6.273, 2.211, 0.848], [7.75, 0.285, 4.2], [8.173, 0.931, 0.428], [8.092, 9.081, 5.137], [3.565, 4.178, 2.5], [8.414, 6.716, 4.751], [2.425, 8.149, 0.657], [7.718, 8.635, 9.163], [0.297, 6.85, 0.387], [9.266, 2.911, 7.199], [5.411, 3.006, 3.461], [0.959, 8.138, 0.536], [8.766, 8.364, 2.997], [2.18, 6.185, 5.334], [4.731, 1.091, 6.672], [0.24, 2.807, 2.803], [1.291, 8.944, 7.391], [8.853, 9.56, 9.621], [7.551, 8.773, 6.411], [3.069, 7.163, 1.737], [8.138, 6.341, 6.065], [5.313, 7.802, 5.811], [1.461, 0.717, 0.479], [3.533, 0.031, 1.968], [6.867, 1.757, 2.033], [0.121, 1.567, 6.838], [3.928, 1.683, 8.842], [2.552, 5.902, 3.962], [6.075, 6.847, 8.662], [2.197, 7.407, 5.915], [1.461, 0.572, 3.286], [6.023, 8.699, 6.488], [2.234, 6.824, 2.936], [5.411, 7.309, 4.466], [3.291, 4.713, 3.818], [8.844, 5.009, 1.533], [6.443, 2.053, 3.313], [0.665, 5.987, 9.109], [2.828, 9.727, 3.146], [0.421, 9.389, 0.322], [4.974, 2.811, 1.028], [4.842, 9.103, 1.927], [0.336, 4.001, 5.095], [6.894, 1.365, 4.424], [3.823, 2.573, 0.239], [4.483, 7.626, 2.338], [1.506, 2.089, 3.329], [0.211, 4.575, 9.112], [1.291, 6.366, 7.873], [7.918, 7.437, 6.951], [2.55, 4.092, 1.55]], "H": [[0.868, 0.268, 2.432], [0.197, 8.993, 7.425], [2.364, 2.352, 2.736], [4.457, 7.456, 0.046], [3.278, 6.247, 1.18], [0.763, 4.914, 3.19], [5.19, 4.508, 9.256], [1.384, 7.461, 3.121], [8.18, 3.107, 5.311], [6.223, 6.48, 9.672], [2.18, 1.704, 7.196], [1.668, 4.685, 1.688], [4.085, 0.757, 5.858], [5.326, 9.185, 0.963], [0.942, 0.167, 4.143], [9.207, 1.092, 6.118], [9.151, 2.204, 3.145], [7.637, 3.999, 3.07], [4.012, 7.17, 8.17], [8.133, 6.486, 8.806], [5.529, 9.463, 2.688], [2.721, 7.72, 9.458], [6.062, 6.262, 1.396], [0.234, 8.131, 4.777], [1.616, 9.457, 8.288], [4.287, 7.767, 6.142], [7.062, 8.567, 0.281], [0.039, 0.987, 7.753]], "Si": [[1.388, 4.98, 6.624], [5.53, 5.179, 7.987], [7.126, 0.244, 8.01], [6.041, 2.096, 5.872], [3.639, 4.049, 6.901], [7.501, 2.676, 7.853], [1.784, 2.754, 5.018]]}}, "structure_relaxed_by_dft": {"cubic_cell_side_angstrom": 9.755, "positions_angstrom": {"C": [[7.495, 7.266, 8.444], [4.195, 4.233, 5.062], [2.581, 3.018, 0.718], [8.26, 4.719, 2.881], [8.263, 9.612, 2.895], [8.791, 3.758, 5.998], [0.421, 4.0, 7.893], [3.237, 8.824, 4.111], [5.57, 6.613, 2.264], [7.944, 4.917, 6.563], [7.164, 1.801, 9.584], [8.547, 7.075, 2.448], [2.832, 9.727, 0.556], [6.279, 6.612, 3.432], [0.191, 2.9, 1.126], [1.588, 1.39, 6.301], [7.131, 4.461, 7.57], [4.672, 7.681, 8.48], [1.366, 2.164, 0.524], [9.002, 6.399, 1.312], [8.97, 8.002, 4.508], [7.864, 0.703, 1.813], [7.827, 6.136, 3.467], [4.293, 7.889, 3.737], [3.806, 0.284, 9.136], [4.24, 2.237, 7.601], [5.497, 0.019, 7.425], [2.467, 8.719, 5.354], [9.446, 4.092, 0.606], [9.579, 4.095, 3.46], [5.261, 3.376, 4.813], [4.585, 9.173, 8.428], [1.63, 7.533, 7.254], [1.826, 9.648, 6.168], [4.748, 3.345, 2.386], [6.256, 2.146, 0.901], [7.832, 0.25, 4.256], [8.142, 0.904, 0.446], [8.215, 9.06, 5.204], [3.635, 4.172, 2.593], [8.379, 6.659, 4.777], [2.372, 8.163, 0.649], [7.689, 8.552, 9.274], [0.242, 6.903, 0.391], [9.324, 2.952, 7.259], [5.517, 2.985, 3.497], [0.891, 8.21, 0.536], [8.789, 8.309, 3.041], [2.072, 6.134, 5.353], [4.842, 1.199, 6.681], [0.145, 2.761, 2.653], [1.261, 8.945, 7.366], [8.835, 9.632, 9.444], [7.676, 8.772, 6.505], [3.014, 7.117, 1.703], [8.093, 6.313, 6.105], [5.398, 8.047, 5.68], [1.476, 0.768, 0.404], [3.518, 9.751, 1.902], [6.822, 1.612, 2.067], [0.186, 1.596, 6.965], [3.96, 1.732, 8.848], [2.522, 5.863, 3.997], [5.988, 6.912, 8.733], [2.154, 7.378, 5.907], [1.423, 0.545, 3.214], [6.158, 8.799, 6.474], [2.184, 6.735, 2.955], [5.424, 7.413, 4.4], [3.452, 4.759, 3.909], [8.758, 5.022, 1.457], [6.455, 1.952, 3.351], [0.7, 6.043, 9.157], [2.796, 9.711, 3.09], [0.417, 9.457, 0.233], [4.966, 2.757, 1.097], [4.811, 9.006, 1.833], [0.03, 3.724, 4.927], [6.982, 1.336, 4.474], [3.839, 2.567, 0.288], [4.408, 7.549, 2.281], [1.423, 2.067, 3.226], [0.237, 4.642, 9.097], [1.438, 6.403, 7.98], [7.895, 7.405, 7.015], [2.592, 4.088, 1.634]], "H": [[0.834, 0.201, 2.371], [0.169, 9.011, 7.438], [2.313, 2.361, 2.707], [4.051, 7.26, 9.259], [3.182, 6.222, 1.092], [0.586, 4.847, 3.231], [5.363, 4.498, 9.586], [1.353, 7.405, 3.152], [8.005, 3.092, 5.525], [6.045, 6.859, 0.063], [2.319, 1.735, 7.045], [1.681, 4.623, 1.836], [4.179, 0.861, 5.871], [5.248, 9.039, 0.842], [0.925, 0.136, 4.089], [9.229, 1.029, 6.363], [9.081, 2.105, 2.943], [7.441, 4.004, 2.917], [4.22, 7.319, 7.553], [8.022, 6.404, 8.862], [5.548, 9.377, 2.543], [2.626, 7.743, 9.437], [5.847, 5.995, 1.422], [0.286, 8.003, 4.756], [1.632, 9.454, 8.251], [4.367, 8.255, 5.924], [7.182, 8.428, 0.475], [0.221, 1.128, 7.941]], "Si": [[1.702, 4.963, 6.844], [5.612, 5.145, 8.282], [7.275, 0.172, 8.126], [6.233, 2.172, 5.929], [3.89, 4.124, 6.958], [7.558, 2.689, 7.94], [1.424, 2.643, 4.957]]}}, "run_times": ["melt and quenches on learned NEPs in LAMMPS, and an anneal on PET-MAD-S 1.6, 6 runs (121 to 123 atoms): 4,320 to 5,576 s each on 4 vCPUs (AMD EPYC, Intel Xeon).", "r²SCAN+rVV10 relaxation in VASP, 6 runs (121 to 123 atoms): 427 to 1,434 s each on 16 vCPUs (AMD EPYC, Intel Xeon).", "r²SCAN response to a field in VASP, with no result, 2 runs: 63 to 6,301 s each on 16 vCPUs (AMD EPYC).", "r²SCAN+rVV10 elastic constants in VASP, 6 runs (121 to 123 atoms): 562 to 1,397 s each on 16 vCPUs (AMD EPYC, Intel Xeon).", "HSE06 levels in VASP, 4 runs (121 to 123 atoms): 79 to 724 s each on 16 vCPUs (AMD EPYC).", "r²SCAN optical spectrum in VASP, 4 runs (121 to 123 atoms): 326 to 472 s each on 16 vCPUs (AMD EPYC).", "r²SCAN response to a field in VASP, 2 runs (121 to 123 atoms): 2,154 to 2,596 s each on 16 vCPUs (AMD EPYC).", "r²SCAN+rVV10 force constants in VASP, 2 runs (121 to 123 atoms): 418 to 450 s each on 16 vCPUs (AMD EPYC, Intel Xeon)."]}